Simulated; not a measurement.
{"formula": "La3CoBi", "space_group": "Pnma", "property": "relaxed structure and formation energy", "method": {"name": "r²SCAN+rVV10", "program": "dft", "known_error": "On compounds with a large volume per atom in our tests, it missed measured formation enthalpies by 0.06 eV per atom and volumes by 1.7% on average. Its competing phases and elements may have used any of our builds. Put on one zero, their energies agreed within 0.13 meV per atom in nine of ten, but about one magnetic run in fifty ended in another state."}, "notes": ["A learned potential took the relaxation's first steps, and DFT finished it. No distortion of lower symmetry was looked for, except any that an order of spins or orbitals brings, so the crystal may be unstable against one.", "The values with spin–orbit coupling rest on a further run, with no atom moved and the spins started along c. All the others leave it out.", "The hull is built from a list of measured and predicted phases of these elements, in the same method. Most of those were relaxed by a learned potential and then loosely by DFT, which in a few left the potential's cell as it was.", "In our tests the cohesive energies of 22 transition metals missed by 0.4 eV per atom on average, and a compound carries its elements' errors in proportion.", "Without spin–orbit coupling, which lowers free atoms of Tl, Pb, Bi and Po, the cohesive energy is too high.", "The states at the Fermi level are averaged over about 0.1 eV.", "A label such as La1 counts that element's sites, in the structure's order.", "Our list of phases has no other structure of this formula, so none was compared.", "r²SCAN puts the magnetic metals Cr, Fe and Co too low in energy beside many of their compounds, so one that has been made can seem unstable, most of all where that element is among its competing phases. In our tests, the formation energies of CoSb, Co₂P, Zr₂Co, HfCo₂, FeGe, FeSi and Cr₃Si lay about 0.1 to 0.2 eV per atom above measured ones, but those of Pt's alloys with Cr or Fe (CrPt₃, FePt, FePt₃ and Fe₃Pt) lay about as far below."], "caution": "Some of these results are doubtful; see the notes after them.", "structure": {"cell": {"a": 8.477, "b": 4.696, "c": 15.124}, "sites": [["La", "4c", 0.0388, 0.25, 0.0934], ["La", "4c", 0.1452, 0.25, 0.505], ["La", "4c", 0.286, 0.25, 0.7973], ["Co", "4c", 0.175, 0.25, 0.9367], ["Bi", "4c", 0.4217, 0.25, 0.1805]], "relaxed_in": "r²SCAN+rVV10", "before_relaxation": {"source": "a guess, made by putting other elements into another crystal's structure, and relaxing or resizing it with learned potentials", "space_group": "Pnma", "cell": {"a": 8.52, "b": 4.733, "c": 15.226}, "sites": [["La", "4c", 0.043, 0.25, 0.0928], ["La", "4c", 0.1436, 0.25, 0.506], ["La", "4c", 0.2834, 0.25, 0.7986], ["Co", "4c", 0.1753, 0.25, 0.94], ["Bi", "4c", 0.4248, 0.25, 0.1806]]}}, "values": {"formation_energy_eV_per_atom": -0.585, "energy_above_hull_meV_per_atom": 1, "cohesive_energy_eV_per_atom": 4.63, "band_gap_eV": 0.0, "states_at_fermi_level_per_eV_per_atom": 0.54, "unenhanced_sommerfeld_coefficient_mJ_per_K2_per_mol_of_atoms": 1.28, "density_g_per_cm3": 7.55, "volume_Å3_per_atom": 30.1, "magnetic_order": "antiferromagnetic", "kind_of_order_is_decided_in_this_method": false, "net_moment_μB_per_formula_unit": 0.0, "formation_energy_with_spin_orbit_eV_per_atom": -0.576, "band_gap_with_spin_orbit_eV": 0.0, "states_at_fermi_level_with_spin_orbit_per_eV_per_atom": 0.57, "dimensions_of_bonding": 3, "is_polar": false, "nearest_neighbours_Å": {"La–Co": 2.31, "La–Bi": 3.39}, "neighbours": {"La1": "3 Co (1 at 2.64 and 2 at 3.00 Å), 2 Bi at 3.50 and 3.56 Å and 7 La at 3.65 to 3.98 Å", "La2": "2 Co at 2.98 Å (104° apart), 3 Bi (1 at 3.39 and 2 at 3.59 Å) and 7 La at 3.41 to 3.97 Å", "La3": "1 Co at 2.31 Å, 4 Bi at 3.43 Å and 4 La (2 at 3.97 and 2 at 3.98 Å)", "Co": "6 La (1 at 2.31, 1 at 2.64 and 4 at 2.98 to 3.00 Å, the nearest two 178° apart) [octahedron, uneven bonds, angles 75 to 104°]", "Bi": "9 La at 3.39 to 3.59 Å"}, "lowest_mixture_of_other_formulas": [{"formula": "La5CoBi2", "space_group": "Pbam", "share_of_atoms": 0.8, "formation_energy_eV_per_atom": -0.718, "structure_is_from": "Alexandria"}, {"formula": "LaCo", "space_group": "P6_3/mmc", "share_of_atoms": 0.2, "formation_energy_eV_per_atom": -0.054, "structure_is_from": "our own calculations"}], "energy_above_that_mixture_meV_per_atom": 1}, "notes_on_the_results": {"notes": ["The formation energy is relative to double hcp La, ferromagnetic fcc Co (lower in r²SCAN+rVV10 than its usual form) and rhombohedral Bi.", "The relaxed crystal is itself among the listed phases, one built by analogy with a form of La₃CoSb.", "The magnetic order is undecided, since the lowest states are too close to rank with confidence. Only some starts reach its moments, and DFT often gives such a metal moments that the real one lacks, so this one's may not be real."]}, "run_times": {"relaxation_and_ground_state": ["The learned potential PET-OMat, first guess at the structure, which DFT may not use (20 atoms): 6 s on 4 vCPUs (AMD EPYC).", "r²SCAN+rVV10 single point (20 atoms, 16 k-points, spin-polarised): 58 s on 4 vCPUs (AMD EPYC).", "r²SCAN+rVV10 single point, 17 runs: from 14 s (20 atoms, 64 k-points, light settings) to 4.0 min (40 atoms, 96 k-points, spin-polarised) on 16 vCPUs, summing to 19 min.", "r²SCAN+rVV10 relaxation, 2 runs (20 atoms, 72 k-points, spin-polarised): 2.0 min (9 steps) and 2.6 min (11 steps) on 16 vCPUs (AMD EPYC).", "r²SCAN+rVV10 single point with band energies (40 atoms, 96 k-points, bands at 74 k-points, spin-polarised): 10 min on 16 vCPUs (AMD EPYC).", "r²SCAN+rVV10 single point with density of states (40 atoms, 24 k-points, 192-point k-mesh for the density of states, spin-polarised): 5.3 min on 16 vCPUs (AMD EPYC).", "r²SCAN+rVV10+SOC single point with density of states (40 atoms, 24 k-points, 192-point k-mesh for the density of states): 22 min on 16 vCPUs (AMD EPYC).", "Together these used 16 vCPU-hours."]}}